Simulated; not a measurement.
{"formula": "LaYSc4", "space_group": "Cmcm", "property": "magnetic moments under pressure", "method": {"name": "r²SCAN, from cells of slightly less and more volume with the shape and atoms relaxed, at 0 K", "program": "dft", "known_error": "In our tests of r²SCAN on three strongly magnetic metals, the net moment's fall with pressure was within 12% of the measured one in two of them, but three times too small in YFe₂, and in 29 crystals whose d ln m/d ln V was 1 or more, another meta-GGA found no magnetic order in half, and typically differed by a factor of two in the rest."}, "caution": "The crystal's structure or ground state is in some doubt; see the notes after the results.", "values": {"log_moment_slope_with_log_volume": 3.39, "hydrostatic_bulk_modulus_GPa": 43.7}, "structure": {"cell": {"a": 6.58, "b": 18.801, "c": 5.441}, "sites": [["La", "4c", 0, 0.1224, 0.25], ["Y", "4c", 0, 0.6268, 0.25], ["Sc", "8g", 0.2455, 0.4582, 0.25], ["Sc", "8g", 0.2486, 0.2913, 0.25]], "relaxed_in": "r²SCAN", "starting_structure": "a calculated one from the Alexandria database"}, "ground_state": {"method": "r²SCAN", "program": "dft", "energy_above_hull_meV_per_atom": 100, "magnetic_order": "antiferromagnetic"}, "notes_on_the_results": {"notes": ["With 2% less and more volume (steps of 0.02 in ln V), and the shape and atoms relaxed, in the same magnetic order, the pressure changes by +0.90 and −0.85 GPa, which is a bulk modulus of 43.7 GPa. Each 1% of volume changes a by 0.37%, b by 0.32% and c by 0.32%.", "The integral of the spin density's size, which is 0.46 μB per atom, changes by −6.71% when squeezed and by +6.85% when stretched, so d ln m/d ln V is 3.39.", "The remaining notes are on the crystal's structure and ground state.", "DFT often gives a metal weak moments that the real one lacks, so this one's may not be real."]}, "run_times": {"this_property": ["r²SCAN relaxation in a fixed cell, 6 runs (24 atoms, 140 k-points, spin-polarised): from 3.0 min (1 step) to 10 min (4 steps) on 16 vCPUs (Intel Xeon), summing to 41 min."]}}